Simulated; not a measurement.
{"formula": "Sr3Ga2", "space_group": "C2/c", "property": "relaxed structure and formation energy", "method": {"name": "r²SCAN", "program": "dft", "known_error": "On alloys and other crystals with few anions or none in our tests, it missed measured formation enthalpies by 0.05 eV per atom and volumes by 1.5% on average. Its competing phases and elements may have used any of our builds. Put on one zero, their energies agreed within 0.13 meV per atom in nine of ten, but about one magnetic run in fifty ended in another state."}, "notes": ["A learned potential took the relaxation's first steps, and DFT finished it. No distortion of lower symmetry was looked for, except any that an order of spins or orbitals brings, so the crystal may be unstable against one.", "The hull is built from a list of measured and predicted phases of these elements, in the same method. Most of those were relaxed by a learned potential and then loosely by DFT, which in a few left the potential's cell as it was.", "The states at the Fermi level are averaged over about 0.1 eV.", "A label such as Sr1 counts that element's sites, in the structure's order.", "The formation energy is relative to fcc Sr (ferromagnetic in r²SCAN, unlike the real metal; the moments lower that metal by about 8 meV per Sr atom) and α-Ga.", "Our list of phases has no other structure of this formula, so none was compared."], "structure": {"cell": {"a": 8.872, "b": 8.776, "c": 8.842, "beta": 108.89}, "sites": [["Sr", "4e", 0, 0.1738, 0.25], ["Sr", "8f", 0.2053, 0.4577, 0.9661], ["Ga", "8f", 0.0897, 0.2095, 0.6619]], "relaxed_in": "r²SCAN", "before_relaxation": {"source": "a calculated one, made by putting other elements into a structure from the Materials Project or the Crystallography Open Database and relaxing it with the learned potential PET-OMat", "space_group": "C2/c", "cell": {"a": 8.974, "b": 8.765, "c": 8.842, "beta": 108.03}, "sites": [["Sr", "4e", 0, 0.1788, 0.25], ["Sr", "8f", 0.2055, 0.457, 0.97], ["Ga", "8f", 0.0922, 0.2102, 0.6607]]}}, "values": {"formation_energy_eV_per_atom": -0.386, "energy_above_hull_meV_per_atom": 26, "cohesive_energy_eV_per_atom": 2.6, "band_gap_eV": 0.0, "states_at_fermi_level_per_eV_per_atom": 0.65, "unenhanced_sommerfeld_coefficient_mJ_per_K2_per_mol_of_atoms": 1.52, "density_g_per_cm3": 4.1, "volume_Å3_per_atom": 32.57, "magnetic_order": "none", "dimensions_of_bonding": 3, "is_polar": false, "nearest_neighbours_Å": {"Ga–Ga": 2.56, "Sr–Ga": 3.29}, "neighbours": {"Sr1": "6 Ga (2 at 3.48, 2 at 3.60 and 2 at 3.62 Å) and 6 Sr (2 at 3.53, 2 at 3.88 and 2 at 3.90 Å)", "Sr2": "6 Ga at 3.29 to 3.71 Å and 5 Sr at 3.53 to 3.95 Å", "Ga": "1 Ga at 2.56 Å and 9 Sr at 3.29 to 3.71 Å"}, "lowest_mixture_of_other_formulas": [{"formula": "Sr8Ga7", "space_group": "P2_13", "share_of_atoms": 0.857, "formation_energy_eV_per_atom": -0.481, "structure_is_from": "the Materials Project"}, {"formula": "Sr", "share_of_atoms": 0.143}], "energy_above_that_mixture_meV_per_atom": 26}, "notes_on_the_results": {"notes": ["The relaxed crystal is itself among the listed phases, one built by analogy with a form of Eu₃Ga₂.", "No lower state came from starting with parallel or opposed spins."]}, "run_times": {"relaxation_and_ground_state": ["The learned potential PET-MAD, first guess at the structure, which DFT may not use (10 atoms): 10 s on 4 vCPUs (AMD EPYC).", "r²SCAN single point, 2 runs (10 atoms): 11 s (96 k-points, light settings) and 42 s (32 k-points, spin-polarised) on 4 vCPUs (AMD EPYC).", "r²SCAN single point, 9 runs: from 10 s (10 atoms, 96 k-points, spin-polarised, light settings) to 18 s (20 atoms, 48 k-points, spin-polarised, light settings) on 16 vCPUs (AMD EPYC), summing to 2.1 min.", "r²SCAN relaxation (10 atoms, 147 k-points, 7 steps): 17 s on 16 vCPUs (AMD EPYC).", "r²SCAN single point with band energies (10 atoms, 144 k-points, bands at 222 k-points): 21 s on 16 vCPUs (AMD EPYC).", "Together these used 47 vCPU-minutes."]}}